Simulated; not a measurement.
{"formula": "Rb2NiPd3F12", "space_group": "C2", "property": "band gap", "method": {"name": "HSE06, without phonons or spin–orbit coupling", "program": "dft", "known_error": "In our tests on 44 magnetic insulators of 3d metals, HSE06 missed the measured gap, mostly an edge of absorption, by 0.7 eV on average, and was usually too wide."}, "notes": ["Whether the gap is direct is judged in the zone of the magnetic cell, which is twice as large as the crystal's primitive cell and folds its bands.", "Excitations within a partly filled d shell can absorb light far below this gap.", "The remaining notes are on the crystal's structure and ground state.", "r²SCAN+U can choose the wrong magnetic order, or give one to a crystal that really has none."], "caution": "The crystal's structure or ground state is in some doubt; see the notes after the results.", "values": {"band_gap_eV": 2.51, "gap_type": "indirect", "least_direct_gap_eV": 2.54, "sizes_of_the_largest_moments_within_atomic_spheres_μB": {"Ni": 1.74, "Pd": 1.43, "F": 0.1}}, "structure": {"cell": {"a": 12.549, "b": 7.907, "c": 7.262, "beta": 125.13}, "sites": [["Rb", "4c", 0.1323, 0, 0.9107], ["Ni", "2a", 0, 0.5448, 0], ["Pd", "2b", 0, 0.5449, 0.5], ["Pd", "4c", 0.2496, 0.2956, 0.4987], ["F", "4c", 0.0903, 0.5514, 0.8524], ["F", "4c", 0.1157, 0.7383, 0.1855], ["F", "4c", 0.1185, 0.3553, 0.1839], ["F", "4c", 0.1304, 0.7583, 0.5891], ["F", "4c", 0.1331, 0.3356, 0.5931], ["F", "4c", 0.1715, 0.0455, 0.3932]], "relaxed_in": "r²SCAN+U (U = 2.4 eV on Ni)", "starting_structure": "a calculated one from the Alexandria database"}, "ground_state": {"method": "r²SCAN+U", "program": "dft", "energy_above_hull_meV_per_atom": 43, "band_gap_eV": 0.87, "magnetic_order": "antiferromagnetic", "kind_of_order_is_decided_in_this_method": false}, "notes_on_the_results": {"notes": ["The remaining notes are on the crystal's structure and ground state.", "The crystal's relaxation began in space group R-3m with 18 atoms in the primitive cell, and didn't keep that symmetry.", "The magnetic order is undecided, since the lowest states are too close to rank with confidence.", "Against the structure on which the magnetic orders were first compared, the lowest one's relaxation strains the crystal by up to 5.0% and shifts atoms by up to 0.33 Å."]}, "run_times": {"this_property": ["HSE06 single point with band energies (36 atoms, 12 k-points, bands at 8 k-points, spin-polarised): 2.3 min on 32 vCPUs (Intel Xeon)."]}}